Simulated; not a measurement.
{"formula": "Ta5Cu4Si4", "space_group": "I4/m", "property": "optical response and colour of a metal", "method": {"name": "r²SCAN", "program": "dft", "known_error": "In our tests on 21 metals, its reflectance near 633 nm missed the measured one by 4 percentage points in the median, but by 19 to 28 in copper, TiN and AuAl₂, and in an earlier test by 38 in VN."}, "notes": ["The spectrum is that of independent particles, without local fields or spin–orbit coupling. The free electrons' damping isn't calculated, but taken as 0.1 eV. The transitions between bands are smeared by 0.1 eV, and their lifetimes, which would smooth peaks and dips, are left out.", "A reflectance is a flat surface's at normal incidence, and the colour is that of its mirror reflection in daylight. They and ε are means over polarisations. The film is free-standing and has that mean ε, and the sunlight is AM1.5G. The sphere is far smaller than the wavelength, and a value for a range is a mean over photon energy.", "r²SCAN puts the filled d bands of Cu too high, so any transitions from them begin too low, in a true metal by some tenths of an eV.", "The lowest plasmon is taken as the first energy at which ε₁ rises through zero with an ε₂ under 2, or under 5 if that zero is sharp. The strongest peak of energy loss can lie far higher. Over 8 eV ε₁ often grazes zero, so the plasmon can be many eV wide, and another zero could have counted. Its energy hasn't been tested against measurement."], "structure": {"cell": {"a": 10.111, "c": 3.593}, "sites": [["Ta", "2a", 0, 0, 0], ["Ta", "8h", 0.3044, 0.3707, 0], ["Cu", "8h", 0.104, 0.5817, 0], ["Si", "8h", 0.0589, 0.2532, 0]], "relaxed_in": "r²SCAN", "starting_structure": "a calculated one, made by putting other elements into a structure from the Materials Project or the Crystallography Open Database and relaxing it with the learned potential PET-OMat"}, "values": {"unscreened_plasma_energy_of_free_electrons_eV": 2.7, "least_unscreened_plasma_energy_over_polarisations_eV": 2.54, "polarisation_of_plasmon_and_onset": "along c", "lowest_plasmon_eV": 19.95, "interband_onset_eV": null, "reflectance_percent": {"450 nm": 46, "550 nm": 50, "633 nm": 53, "650 nm": 53}, "permittivity_at_633_nm": {"ε1": 2.6, "ε2": 21}, "interband_ε2": {"0.5 eV": 48, "0.75 eV": 42, "1 eV": 35, "1.25 eV": 31, "1.5 eV": 30, "2 eV": 20, "3 eV": 15, "5 eV": 12}, "colour_CIELAB": {"L*": 76, "a*": 1, "b*": 4, "C*": 4}, "sunlight_absorbed_by_an_opaque_piece_percent": 46, "daylight_through_a_10_nm_film_percent": 24, "width_of_hyperbolic_range_eV": 0.0, "absorption_of_a_small_sphere_in_water_um2_per_um3": {"400 to 700 nm": 13, "700 to 1350 nm": 4.3}, "mean_interband_ε2_from_800_to_2500_nm": 36}, "ground_state": {"method": "r²SCAN", "program": "dft", "energy_above_hull_meV_per_atom": 0, "magnetic_order": "none"}, "notes_on_the_results": {"notes": ["The free electrons' plasma energy is 2.70 eV (2.5 across c and 3.0 along c). The plasmon is given for light polarised along c, where the crystal conducts best. That polarisation's ε₁ first rises through zero at 0.50 eV, but with an ε₂ of 34 that is too damped to count as a plasmon. The lowest zero that is sharp, or has little loss, is the plasmon at 19.95 eV.", "For light polarised along c, the ε₂ of the transitions between bands is already over 1 at 0.3 eV, the lowest energy that is looked at, so no onset is given. A clear window, in which it stays under 1 just above the plasmon, is looked for only where the plasmon lies under 5 eV.", "The absorption of a small sphere of it in water has no strong, clear peak between 0.5 and 5 eV, but rises to 37 μm² per μm³ by 5 eV. The sphere's plasmon needs ε₁ near −3.5 and a small ε₂.", "From 5.98 eV to 6.74 eV, ε₁ is negative for one polarisation and positive for another, and that is the widest of several such stretches. But to count as hyperbolic it has to be larger in size than ε₂ in both, and no such range is 0.05 eV wide. Within that stretch it comes nearest at 6.12 eV, where ε is 1.6 + 11i across c and −0.62 + 11i along c."]}, "run_times": {"this_property": ["r²SCAN single point with independent-particle optics (13 atoms, 324 k-points, 162-point k-mesh for the optics, 162 bands, k·p interpolation between the k-points): 1.8 min on 4 vCPUs (AMD EPYC)."]}}